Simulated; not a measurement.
{"formula": "Tl3HoEr2Te6", "space_group": "C2/m", "property": "band gap", "method": {"name": "HSE06, without phonons or spin–orbit coupling, but for the values that name the coupling", "program": "our DFT code", "known_error": "In our tests on six semiconductors with 4f electrons in the core, HSE06's gap was narrower than the measured one, mostly an edge of absorption, by 0.35 eV on average and by up to 0.6."}, "notes": ["HSE06's band edges were sought on its k-mesh, at points where the ground state's bands lie at or near their edges, and where its own levels pointed to a narrower gap. So a place that symmetry doesn't fix is usually taken from those bands, and is only rough.", "Real 4f levels can lie within the gap, and absorb light below it.", "Coordinates of k are in the reciprocal axes of the conventional cell.", "The remaining notes are on the crystal's structure and ground state.", "Ho and Er are calculated as trivalent, with their 4f electrons held in the core, so those moments and levels are left out. Their PAW files are pslibrary's, regenerated with an added f projector that was set by agreement with VASP.", "The ground state's values with spin–orbit coupling are our DFT code's without it, plus the changes that VASP finds in r²SCAN, since our DFT code can't add it with our PAW files that hold 4f electrons in the core."], "caution": "The crystal's structure or ground state is in some doubt; see the notes after the results.", "structure": {"cell": {"a": 7.576, "b": 13.123, "c": 8.477, "beta": 107.33}, "sites": [["Tl", "2a", 0, 0, 0], ["Tl", "4g", 0, 0.3337, 0], ["Ho", "2d", 0, 0.5, 0.5], ["Er", "4h", 0, 0.1667, 0.5], ["Te", "4i", 0.2367, 0, 0.7132], ["Te", "8j", 0.2383, 0.3328, 0.7135]], "relaxed_in": "r²SCAN+rVV10", "starting_structure": "a calculated one from the Alexandria database"}, "values": {"band_gap_eV": 0.96, "gap_type": "indirect", "valence_top_at": "zone-boundary point k = (0, 0, 0.5)", "conduction_bottom_at": "near k = (0.08, 1, −0.15)", "least_direct_gap_eV": 1.53, "least_direct_gap_at": "near k = (0, 0.1, 0.5)", "band_gap_with_spin_orbit_eV": 0.83, "least_direct_gap_with_spin_orbit_eV": 1.27}, "ground_state": {"method": "r²SCAN+rVV10", "program": "our DFT code", "energy_above_hull_meV_per_atom": 0, "band_gap_eV": 0.75, "band_gap_with_spin_orbit_eV": 0.62, "magnetic_order_without_4f_moments": "none"}, "notes_on_the_results": {"notes": ["The gap with spin–orbit coupling is HSE06's, less the 0.13 eV that the coupling takes from the gap in VASP's r²SCAN on this structure. That is only an estimate, and may be too wide, since VASP's band edges weren't searched for. The least direct gap with it is estimated in the same way. The coupling can't be added in our DFT code, since our PAW files with 4f electrons in the core are only scalar-relativistic.", "The remaining notes are on the crystal's structure and ground state.", "The ground state's band edges weren't searched for again with spin–orbit coupling, so its gap with that may be too wide."]}, "run_times": {"this_property": ["Our DFT code, HSE06 single point with band energies (12 atoms, 36 k-points, bands at 7 k-points): 11 min on 16 vCPUs (Intel Xeon)."]}}